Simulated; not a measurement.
{"material": "amorphous As₂₅Ge₂₄Te₅₁", "nominal_atomic_percent": {"As": 25.0, "Ge": 24.0, "Te": 51.0}, "how_its_cells_were_made": "A learned potential (a NEP) cooled 6 melts of about 100 atoms (starting temperature 1200 K) at 0.7 K/ps, under 0.3 GPa, and another, PET-MAD, annealed them. VASP, in r²SCAN+rVV10 without spin, then relaxed each glass's atoms and volume at 0 K. The melts were cooled under a load, which was chosen to bring six trial glasses near their measured densities. So fast a quench leaves more disorder than a real glass has, and the composition may really crystallise or unmix.", "cell": "Number 3 of 6. One cell's values scatter about the glass's.", "atoms_in_the_cell": {"As": 24, "Ge": 23, "Te": 49}, "structure": {"method": "A learned potential's quench, last relaxed in r²SCAN+rVV10 by our DFT code.", "cubic_cell_side_angstrom": 14.476, "positions_angstrom": {"As": [[5.28, 5.34, 11.87], [8.1, 7.09, 6.21], [14.15, 5.71, 13.21], [13.0, 3.41, 12.78], [0.96, 7.83, 6.2], [7.31, 8.51, 8.13], [3.82, 0.2, 9.34], [8.22, 10.75, 11.53], [9.66, 11.13, 2.8], [7.7, 10.07, 13.94], [5.41, 3.03, 12.68], [6.48, 12.28, 2.53], [12.96, 0.44, 1.58], [5.83, 6.11, 6.44], [10.51, 8.31, 9.78], [2.96, 11.66, 3.62], [12.62, 7.19, 11.89], [1.43, 7.37, 10.22], [11.28, 4.13, 11.14], [9.37, 9.98, 8.32], [6.01, 1.3, 9.83], [8.29, 12.05, 0.82], [7.57, 10.54, 3.97], [8.12, 11.9, 5.98]], "Ge": [[4.53, 6.61, 3.29], [11.18, 0.49, 5.25], [3.65, 1.87, 3.38], [12.72, 0.46, 12.38], [11.53, 7.07, 7.73], [4.79, 12.39, 9.0], [3.07, 2.15, 12.65], [5.88, 11.57, 11.16], [11.07, 3.15, 14.37], [12.78, 3.02, 7.53], [2.46, 9.54, 10.86], [3.23, 0.88, 7.01], [9.94, 9.1, 14.35], [7.34, 1.61, 6.06], [4.04, 4.62, 9.91], [5.38, 3.77, 0.52], [13.21, 9.62, 12.25], [12.41, 0.97, 8.83], [0.2, 3.57, 6.02], [0.39, 0.09, 4.31], [8.24, 5.37, 3.22], [3.11, 4.81, 0.64], [11.58, 12.67, 11.99]], "Te": [[5.91, 7.79, 1.44], [10.33, 6.85, 13.12], [2.47, 11.11, 8.79], [14.26, 8.53, 8.47], [9.08, 13.2, 11.57], [1.01, 13.98, 6.75], [1.09, 10.06, 2.73], [14.37, 0.1, 10.3], [5.62, 11.45, 6.68], [4.44, 10.91, 1.6], [12.74, 13.12, 3.55], [5.84, 4.45, 4.31], [11.86, 10.94, 14.16], [14.05, 9.79, 5.01], [2.03, 3.01, 10.39], [10.24, 8.61, 2.38], [10.61, 9.44, 6.09], [2.24, 14.02, 2.5], [10.63, 0.6, 0.5], [12.99, 4.97, 9.26], [1.14, 10.21, 13.01], [9.34, 5.27, 7.73], [10.66, 3.33, 5.96], [10.35, 1.88, 10.19], [3.32, 6.73, 8.52], [7.71, 0.08, 8.25], [7.41, 5.52, 0.54], [5.87, 13.59, 12.87], [11.31, 4.46, 2.14], [2.07, 6.04, 2.65], [13.58, 6.31, 1.16], [14.12, 2.52, 3.71], [9.03, 2.87, 2.95], [4.78, 9.35, 11.98], [3.13, 13.98, 12.86], [13.86, 5.98, 5.23], [2.74, 3.46, 6.68], [14.39, 13.79, 14.16], [5.95, 3.56, 8.45], [4.65, 8.21, 5.35], [8.13, 7.13, 10.22], [11.47, 13.45, 7.44], [1.61, 2.73, 0.28], [12.47, 11.01, 10.13], [3.14, 6.36, 13.03], [8.74, 3.14, 13.24], [5.77, 1.55, 1.73], [4.98, 0.28, 5.15], [8.66, 14.2, 4.52]]}}, "density": {"method": "The volume that VASP's r²SCAN+rVV10 gave after the learned potential's quench.", "known_error": "It was about 4% under the measured density in 32 chalcogenide glasses and films.", "g_per_cm3": 5.32}, "thermal_conductivity": {"method": "Calculated by the harmonic theory of Allen and Feldman, in r²SCAN+rVV10 without spin, by our plane-wave PAW DFT code. That relaxed the cell's atoms again at its volume, to 0.003 eV/Å, and found its force constants by perturbation theory, at 300 eV and Γ. They were interpolated to 4×4×4 wavevectors. The long-ranged forces of the Born charges are left out in this cell, and the levels there are smeared by 0.05 eV. A mode's diffusivity sums its couplings to the others by the heat flux, and we gave that sum's delta function a Gaussian's standard deviation of 0.33 meV, which is four spacings of the lower half of the modes. The modes have Bose–Einstein statistics, and the structure is frozen at every temperature. Anharmonicity, the long free paths of sound waves, any electrons' heat and a film's interfaces are left out.", "known_error": "It usually reads low, and it failed its check on changes. For about 35 chalcogenide glasses and films at room temperature, it gave a median of about 0.75 of the measured value, and 0.6 to 1.15 for eight in ten. Most bulk selenides read about 0.7, as did Ge₂Sb₂Te₅, the best-measured film, while one laboratory's films and two Te-rich glasses mostly read high. It followed the changes among bulk Ge–Ga–Se glasses, but among like tellurides it did worse than assuming none. Other temperatures are unchecked, and many such glasses soften or crystallise below 600 K.", "at_300_k_w_per_m_k": 0.14, "along_x_y_and_z_at_300_k_w_per_m_k": [0.148, 0.122, 0.15], "by_temperature_w_per_m_k": {"100 K": 0.13, "150 K": 0.136, "200 K": 0.138, "250 K": 0.14, "300 K": 0.14, "400 K": 0.141, "500 K": 0.141, "600 K": 0.141}, "notes_on_the_results": {"cautions": ["Its response to a field was very uneven, or off by over 10% by the program's estimate, so it was run again without the field."]}}, "run_times": ["r²SCAN+rVV10 relaxation, perturbation theory with a field and Allen–Feldman sums in our DFT code (96 atoms): 1,060 s on 16 vCPUs (AMD EPYC).", "r²SCAN+rVV10 relaxation, perturbation theory and Allen–Feldman sums in our DFT code (96 atoms): 830 s on 16 vCPUs (AMD EPYC)."]}